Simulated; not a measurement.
{"formula": "HfZrO4", "space_group": "I4_1/a", "property": "effective masses", "method": {"name": "r²SCAN without spin–orbit coupling or phonons, as the bare bands' conductivity masses, averaged over each edge's carriers at 300 K", "program": "The DFT code and BoltzTraP2 26.3.1", "known_error": "In our tests against HSE06 with spin–orbit coupling, r²SCAN's mean masses were 8% off for the electrons of 12 semiconductors and 13% off for the holes of nine, which were mostly too light."}, "notes": ["A carrier's mass is the harmonic mean over directions.", "The distance to the next band is the least at one k-point, among the states within 0.1 eV of the edge.", "Coordinates of k are in the reciprocal axes of the conventional cell.", "The remaining notes are on the crystal's structure and ground state.", "The gap in r²SCAN is typically 20 to 30% too narrow, by our tests."], "values": {"electron_mass_mₑ": 0.97, "electron_masses_by_direction_mₑ": {"in the ab plane": 0.74, "along c": 2.5}, "electron_density_of_states_mass_mₑ": 1.1, "effective_density_of_conduction_states_at_300_K_per_cm3": 2.7e+19, "conduction_bottom_at": "Γ", "distance_to_the_next_conduction_band_eV": 0.17, "hole_mass_mₑ": 1.9, "hole_masses_by_direction_mₑ": {"in the ab plane": 3.0, "along c": 1.1}, "hole_density_of_states_mass_mₑ": 9.9, "effective_density_of_valence_states_at_300_K_per_cm3": 7.8e+20, "valence_top_at": "zone-boundary point k = (0, 0, 1)", "distance_to_the_next_valence_band_eV": 0.0}, "structure": {"origin_choice": 2, "cell": {"a": 5.076, "c": 10.43}, "sites": [["Hf", "4a", 0, 0.25, 0.125], ["Zr", "4b", 0, 0.25, 0.625], ["O", "16f", 0.2486, -0.0012, 0.7768]], "relaxed_in": "r²SCAN", "starting_structure": "a calculated one from the Materials Project"}, "ground_state": {"method": "r²SCAN", "program": "dft", "energy_above_hull_meV_per_atom": 38, "magnetic_order": "none"}, "notes_on_the_results": {"notes": ["Two bands meet at the valence top."]}, "run_times": {"this_property": ["r²SCAN single point with band energies, 3 runs (12 atoms, 75 k-points): from 5 s (bands at 1 k-point) to 7 s (bands at 14 k-points) on 4 vCPUs (Intel Xeon), summing to 19 s.", "r²SCAN single point with band energies, 4 runs (12 atoms, 75 k-points): from 7 s to 11 s (both of those: bands at 320 k-points) on 16 vCPUs (AMD EPYC), summing to 39 s.", "BoltzTraP2, band interpolation and Boltzmann transport (12 atoms, 7 bands, 590 irreducible k-points): 39 s on 4 vCPUs (AMD EPYC).", "Together these used 14 vCPU-minutes."]}}